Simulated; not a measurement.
{"formula": "K4ZnW3O12", "space_group": "P-1", "property": "spin–orbit splittings at the band edges", "method": {"name": "r²SCAN with spin–orbit coupling", "program": "dft", "known_error": "In our tests on 11 semiconductors with no atom heavier than tellurium, r²SCAN's split-off energies were typically 5% under the measured ones (in Carrier and Wei, arXiv:cond-mat/0403409), while its gaps are usually too narrow, and its spin splittings have had only one test against measurement (Sakano et al., arXiv:1205.3005)."}, "notes": ["The bands, and so the gap, were made self-consistent with spin–orbit coupling, with no atom moved.", "The crystal has an inversion, which with time reversal keeps every level twofold, so no band's spins are split.", "Coordinates of k are in the reciprocal axes of the conventional cell.", "The remaining notes are on the crystal's structure and ground state.", "In a wide-gap oxide of Ti, V, Nb, Ta, Mo or W, the gap in r²SCAN is typically 0 to 15% below the measured edge of absorption, by our tests."], "values": {"r²SCAN_gap_without_the_coupling_eV": 5.02, "r²SCAN_gap_with_the_coupling_eV": 4.98, "valence_top_at": "zone-boundary point k = (0.5, 0, 0)", "conduction_bottom_at": "zone-boundary point k = (0.5, 0, −0.5)", "valence_spin_splitting_meV": 0, "valence_spin_splitting_coefficient_α_eV_Å": 0, "conduction_spin_splitting_meV": 0, "conduction_spin_splitting_coefficient_α_eV_Å": 0}, "structure": {"cell": {"a": 7.864, "b": 9.845, "c": 10.036, "alpha": 94.66, "beta": 106.29, "gamma": 105.76}, "sites": [["K", "1a", 0, 0, 0], ["K", "1d", 0.5, 0, 0], ["K", "2i", 0.1385, 0.8842, 0.5662], ["K", "2i", 0.2479, 0.4744, 0.5311], ["K", "2i", 0.2898, 0.7793, 0.2412], ["Zn", "2i", 0.3352, 0.4452, 0.1347], ["W", "2i", 0.1109, 0.6059, 0.8485], ["W", "2i", 0.2686, 0.2677, 0.8224], ["W", "2i", 0.3789, 0.1869, 0.363], ["O", "2i", 0.0561, 0.2699, 0.703], ["O", "2i", 0.0951, 0.6279, 0.6726], ["O", "2i", 0.1147, 0.4991, 0.1496], ["O", "2i", 0.1775, 0.7773, 0.9516], ["O", "2i", 0.2074, 0.1315, 0.4462], ["O", "2i", 0.2649, 0.271, 1.0027], ["O", "2i", 0.2845, 0.5203, 0.9135], ["O", "2i", 0.2832, 0.094, 0.7868], ["O", "2i", 0.3363, 0.0559, 0.2151], ["O", "2i", 0.3779, 0.36, 0.3156], ["O", "2i", 0.3989, 0.788, 0.5145], ["O", "2i", 0.4663, 0.3777, 0.7805]], "relaxed_in": "r²SCAN", "starting_structure": "a measured one from the Crystallography Open Database"}, "ground_state": {"method": "r²SCAN", "program": "dft", "energy_above_hull_meV_per_atom": 7, "magnetic_order": "none"}, "notes_on_the_results": {"notes": ["Without the coupling, neither edge is a threefold level that lies clear of the other bands, so no split-off energy is given."]}, "run_times": {"this_property": ["r²SCAN+SOC single point with band energies (40 atoms, 18 k-points, with a search for the band edges over many further k-points): 42 s on 16 vCPUs (AMD EPYC)."]}}